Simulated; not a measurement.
{"formula": "Tl3CuCd2F9", "space_group": "C2/m", "property": "magnetic ground state among collinear orders", "method": {"name": "r²SCAN", "program": "dft", "known_error": "On insulators without a U in our tests, it told rightly whether a magnet has a net moment or is an antiferromagnet in 124 of 135, missed measured ordered moments by 0.4 μB on average, and gave an order to 9 of 22 that really have none. Its competing phases and elements may have used any of our builds. Put on one zero, their energies agreed within 0.13 meV per atom in nine of ten, but about one magnetic run in fifty ended in another state."}, "notes": ["The moments are spins alone, and a site's is that within a sphere whose radius is about 0.4 of its atom's shortest bond.", "A label such as F4 counts that element's sites, in the structure's order.", "The values with spin–orbit coupling rest on a further run, with no atom moved and the spins started along c. All the others leave it out."], "caution": "Some of these results are doubtful; see the notes after them.", "values": {"magnetic_order": "ferromagnetic", "kind_of_order_is_decided_in_this_method": false, "net_moment_μB_per_formula_unit": 1.0, "magnetisation_T": 0.049, "site_moments_μB": {"Cu": 0.78, "F4": 0.05}, "with_spin_orbit": {"sizes_of_spin_moments_μB": {"Cu": 0.77}, "net_spin_moment_μB_per_formula_unit": 1.0}, "without_it_on_the_same_k_points": {"sizes_of_spin_moments_μB": {"Cu": 0.78}, "net_spin_moment_μB_per_formula_unit": 1.0}, "list_of_orders_from_another_structure_or_filling": [{"order": "spins opposed in 2/3 of the Cu–Cu pairs at 6.07 Å and all at 7.45 Å", "energy_meV_per_magnetic_atom": -49}, {"order": "spins opposed in 2/3 of the Cu–Cu pairs at 6.07 Å and none at 7.45 Å", "energy_meV_per_magnetic_atom": -13.6}, {"order": "parallel spins", "energy_meV_per_magnetic_atom": 0}, {"order": "spins opposed in none of the Cu–Cu pairs at 6.07 Å and all at 7.45 Å", "energy_meV_per_magnetic_atom": 2.2}]}, "structure": {"cell": {"a": 10.724, "b": 5.995, "c": 7.469, "beta": 92.44}, "sites": [["Tl", "2a", 0, 0, 0], ["Tl", "4i", 0.3256, 0, 0.6679], ["Cu", "2c", 0, 0, 0.5], ["Cd", "4i", 0.3403, 0, 0.1788], ["F", "2b", 0, 0.5, 0], ["F", "4e", 0.25, 0.25, 0], ["F", "4i", 0.1826, 0, 0.3543], ["F", "8j", 0.0662, 0.2271, 0.6599]], "relaxed_in": "r²SCAN", "starting_structure": "a calculated one from the Alexandria database"}, "ground_state": {"method": "r²SCAN", "program": "dft", "energy_above_hull_meV_per_atom": 11}, "notes_on_the_results": {"notes": ["By their coarse meshes of k-points, the list's energies can be several meV off.", "The crystal's relaxation began in space group P-3m1 with 15 atoms in the primitive cell, and didn't keep that symmetry.", "The magnetic order is undecided, since an order that lay near or below parallel spins in rougher runs has no final run on this structure. The values are for the lowest that has one.", "This is the lowest state found from seven collinear starts. The list's distances and energies, per Cu, are from rougher runs with fewer k-points, on the structure to which parallel spins first relaxed. With the two compared states relaxed and with the full k-points, the best other state lies 1.4 meV per Cu higher. The list leaves out the state without moments, which lies at +389. In the list, the states at 0 and +2.2 are metals.", "Parallel spins gain 249 meV per Cu on leaving the crystal's symmetry, under which the electrons share a degenerate level's orbitals equally. That comes from filling some of those orbitals rather than others, together with the distortion, and mostly from the filling if the atoms hardly move.", "Another order, which lay 13.6 meV per Cu below parallel spins in the rougher runs, has no final run on this state's structure. So their lead may be smaller.", "The list is from before parallel spins gained 249 meV per Cu, so its differences hold much of that gain, and aren't couplings of the spins.", "Without a U, the gap in r²SCAN of a compound with moments on an open d shell can be several times too narrow."]}}